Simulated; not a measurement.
{"material": "amorphous SiO₂/largely crystalline HfO₂ with an oxide layer of 75% Dy and 25% Zr", "family": "dipole layers between amorphous silica and largely crystalline hafnia", "design": {"dopant": "Dy", "codopant": "Zr", "share": 25}, "added_cations_1e14_per_cm2": {"Dy": 5.44, "Zr": 1.81}, "method": "Learned potentials made this structure. NEP89 quenched the two films, and PET-MAD relaxed them, and then, with every mass set to 25 u, melted the middle of the stack at 5000 K, held it at 3200 K for 4.5 ps, cooled it to 1400 K in 9 ps and then to 100 K, and relaxed it. r²SCAN in our DFT code at 500 eV (PAW, Γ point, dipole correction) then relaxed it for up to 12 steps, towards 0.12 eV/Å. Atoms tagged 0 stayed where the potentials put them, and those tagged 2 moved as one body. The undoped stacks' and crystalline oxides' values were calculated beforehand in our DFT code, with the same PAW files. A threshold shift is the vacuum step of a blank, which is the same stack with a layer of HfO₂, less this stack's. The learned potential is poor for open 4f shells, so it melted Y in place of Dy, and only the DFT relaxation tells the two apart. There Dy is trivalent, with its 4f electrons held in the core, so their levels are left out of the gap.", "check_against_measurements": "This method missed its check: for six elements, differences between mean shifts were 0.32 V off, where 0.25 was allowed and predicting no change gives 0.44. That supports a large change's direction, and not its size. The other quantities are unchecked. Measured with Dy alone, in other stacks: about −0.25 V from a 1 nm cap, of which an unknown share reached the interface (Van Elshocht et al., Journal of Vacuum Science and Technology B 27, 209, 2009). No measured shift was compared for Zr.", "limits": "There is no silicon channel, gate metal or fixed charge, and the layer was put at the interface by hand. The potentials have no explicit long-range electrostatics. PET-MAD's energies favour large dipoles more than r²SCAN's do, so it probably exaggerates differences between layers. The slab's free faces can set its gap. The melt's height is fixed by an assumed volume for each oxide, which the added thickness mostly repeats.", "note": "This is one small glass. Its step scatters from glass to glass by 0.6 to 1.2 V, depending on the layer, so only the mean of many is a prediction. A state's shares are as our DFT code divides it among the atoms, and another division would give other shares.", "caution": "Some of these results are doubtful; see the notes after them.", "zero_of_the_shifts": "The blank only adds HfO₂ to HfO₂, which should shift nothing, yet its vacuum step lies 0.26 ± 0.05 V from that of the stack with no layer, for an unknown cause. So the zero of these shifts is unsure by about that much, and those from the blank were mostly more negative than the measured ones.", "threshold_shift_of_all_cells_V": {"mean": -0.361, "standard_error": 0.074, "cells": 127, "mean_from_the_stack_with_no_layer": -0.1}, "r2SCAN": {"vacuum_step_hafnia_less_silica_eV": -1.598, "slab_gap_eV": 4.378, "highest_filled_state_shares": {"O": 0.95, "Si": 0.03, "Hf": 0.0, "Dy": 0.02, "Zr": 0.0}, "lowest_empty_state_shares": {"O": 0.46, "Si": 0.02, "Hf": 0.17, "Dy": 0.31, "Zr": 0.04}, "threshold_shift_V": 0.85, "largest_force_left_eV_per_angstrom": 0.191, "dopants": {"Dy": {"effective_coordination_number": 4.67, "oxygen_bond_angstrom": 2.235, "share_of_its_oxygens_on_Si": 0.6, "share_of_its_oxygens_on_Hf": 0.52}, "Zr": {"effective_coordination_number": 5.11, "oxygen_bond_angstrom": 2.057, "share_of_its_oxygens_on_Si": 0.33, "share_of_its_oxygens_on_Hf": 0.67}}, "Si_O_Si_bridges": 39, "oxygens_on_one_Si": 18, "O_O_bonds": 0}, "structure_from_the_learned_potentials": {"cell_angstrom": [10.5, 10.5, 29.0], "elements": "O Si Si O Si Si O O O O O O O O Si Si O Si O O Si O Si O O O O O O O O O Si Si Si Si O Si O O O O O O O O O Si Si Si O O Si O Si Si Si O O Si O Si O O O O O O O O Si O O O O Hf O Hf Hf O O Hf O O Hf O O O O O O O O O Hf O O O O Hf Hf O Hf Hf Hf O O Hf O Hf O O Hf Hf Hf O Hf O Hf Hf O Hf O O O O O O O O O O O O Hf O O Hf O O Hf Hf O O Dy Zr O O Zr Dy O O Dy O O O O O Dy Dy Dy O O O O", "tags": "001111010100100111101010100001111000001110011111100001000101111000001001212112212111211222221112121212211222212222211212111111122121111222211212111111111111111111111", "positions_angstrom": [[3.792, 8.636, 7.716], [7.759, 6.128, 5.983], [9.816, 1.202, 9.606], [2.033, 5.518, 14.177], [10.48, 8.768, 8.969], [0.998, 8.544, 11.87], [2.529, 9.743, 5.787], [4.162, 5.058, 9.894], [0.84, 8.974, 7.59], [9.602, 7.432, 8.883], [9.82, 1.981, 8.118], [0.315, 0.647, 6.098], [0.952, 8.603, 10.263], [5.934, 2.507, 5.692], [5.158, 8.145, 8.457], [9.424, 10.006, 16.281], [7.8, 3.775, 11.991], [3.167, 1.274, 9.106], [6.573, 1.658, 12.56], [5.305, 6.587, 8.075], [1.003, 1.107, 12.253], [7.894, 6.068, 7.594], [3.298, 3.97, 10.76], [7.062, 10.428, 5.646], [7.729, 6.396, 12.306], [6.581, 5.103, 5.534], [7.075, 1.338, 7.844], [5.059, 8.904, 5.409], [7.426, 7.683, 5.574], [4.952, 8.387, 10.054], [10.369, 7.573, 12.545], [6.322, 2.692, 10.056], [8.529, 5.181, 11.646], [0.003, 4.905, 6.122], [1.467, 10.311, 6.871], [2.9, 5.617, 5.916], [6.392, 8.9, 7.714], [5.436, 4.038, 6.0], [4.103, 3.637, 12.086], [4.661, 9.783, 12.295], [8.59, 1.67, 10.556], [0.161, 3.307, 5.968], [8.515, 2.015, 5.796], [9.897, 4.907, 12.564], [6.081, 0.154, 10.119], [2.355, 7.688, 12.261], [2.908, 2.704, 9.798], [8.174, 5.16, 16.228], [6.072, 1.422, 9.086], [7.073, 1.446, 6.226], [10.377, 5.223, 7.72], [4.625, 1.343, 8.424], [3.629, 8.592, 6.08], [8.857, 5.226, 10.033], [6.535, 8.962, 6.075], [9.963, 1.967, 6.498], [4.356, 5.309, 8.339], [2.434, 1.351, 13.05], [9.2, 5.596, 5.4], [7.312, 2.365, 11.334], [3.367, 0.096, 10.22], [4.765, 9.901, 10.707], [9.621, 10.124, 9.223], [1.372, 5.433, 5.448], [4.016, 4.548, 5.329], [2.956, 5.472, 7.541], [5.168, 4.098, 7.615], [2.117, 0.875, 7.945], [0.654, 1.294, 10.618], [3.246, 7.139, 5.508], [9.157, 5.873, 8.573], [7.939, 3.562, 15.821], [4.305, 7.414, 23.671], [5.913, 3.377, 17.856], [0.807, 10.228, 23.626], [6.071, 10.178, 19.19], [4.364, 8.927, 19.92], [0.807, 3.608, 22.136], [4.307, 8.86, 22.149], [0.253, 9.871, 15.413], [6.059, 5.023, 21.655], [2.49, 4.744, 19.448], [7.79, 9.206, 19.964], [5.554, 8.842, 17.582], [4.306, 3.607, 22.139], [4.294, 3.936, 20.073], [6.26, 0.768, 17.214], [6.059, 10.273, 21.665], [0.806, 4.974, 23.611], [7.804, 10.227, 23.626], [7.809, 4.975, 23.612], [2.557, 5.022, 21.656], [7.832, 3.894, 20.048], [9.942, 6.652, 19.362], [2.514, 10.436, 19.495], [7.804, 2.17, 23.667], [9.751, 9.431, 17.849], [7.804, 7.414, 23.67], [0.745, 9.174, 20.056], [6.056, 6.27, 23.241], [1.362, 5.582, 16.072], [4.304, 2.168, 23.67], [0.807, 8.862, 22.152], [7.804, 2.275, 17.524], [5.841, 9.537, 15.68], [2.557, 2.493, 21.854], [9.557, 7.747, 21.86], [7.806, 8.861, 22.15], [9.555, 10.274, 21.67], [6.051, 4.627, 19.497], [6.056, 7.747, 21.859], [2.556, 10.274, 21.667], [9.556, 6.268, 23.242], [9.555, 1.026, 23.251], [2.556, 6.269, 23.241], [0.879, 1.045, 19.074], [9.609, 4.73, 19.363], [0.806, 2.17, 23.666], [9.443, 10.464, 19.602], [6.056, 1.022, 23.248], [2.97, 3.365, 17.928], [0.646, 7.834, 18.446], [4.623, 0.619, 15.257], [3.927, 8.684, 15.059], [2.408, 1.223, 16.649], [0.906, 4.837, 17.943], [0.861, 3.776, 20.086], [9.555, 2.495, 21.856], [4.31, 10.226, 23.623], [8.163, 5.206, 17.838], [4.307, 4.973, 23.612], [0.664, 7.312, 16.551], [2.393, 6.74, 19.213], [4.261, 0.873, 18.955], [3.926, 7.673, 18.198], [9.557, 5.022, 21.654], [6.054, 2.494, 21.855], [7.805, 3.609, 22.137], [2.557, 7.748, 21.859], [5.272, 6.114, 18.483], [4.348, 1.882, 16.986], [2.556, 1.024, 23.249], [9.59, 2.944, 18.209], [0.806, 7.414, 23.67], [5.088, 5.032, 16.378], [1.202, 5.86, 12.495], [1.909, 4.742, 11.085], [8.101, 9.235, 15.704], [1.047, 2.618, 17.516], [9.589, 3.334, 14.25], [6.936, 6.018, 15.595], [9.044, 1.089, 16.453], [8.33, 7.414, 14.125], [0.71, 3.49, 15.719], [7.792, 1.091, 19.232], [6.352, 8.35, 14.122], [9.465, 5.621, 15.326], [10.341, 1.823, 13.074], [2.297, 10.304, 14.955], [4.485, 7.871, 13.156], [4.594, 2.054, 13.395], [3.283, 6.21, 16.694], [0.947, 9.976, 12.571], [2.451, 9.096, 17.991], [4.553, 3.214, 15.426]]}, "structure_after_r2SCAN": {"cell_angstrom": [10.5, 10.5, 29.0], "elements": "O Si Si O Si Si O O O O O O O O Si Si O Si O O Si O Si O O O O O O O O O Si Si Si Si O Si O O O O O O O O O Si Si Si O O Si O Si Si Si O O Si O Si O O O O O O O O Si O O O O Hf O Hf Hf O O Hf O O Hf O O O O O O O O O Hf O O O O Hf Hf O Hf Hf Hf O O Hf O Hf O O Hf Hf Hf O Hf O Hf Hf O Hf O O O O O O O O O O O O Hf O O Hf O O Hf Hf O O Dy Zr O O Zr Dy O O Dy O O O O O Dy Dy Dy O O O O", "tags": "001111010100100111101010100001111000001110011111100001000101111000001001212112212111211222221112121212211222212222211212111111122121111222211212111111111111111111111", "positions_angstrom": [[3.792, 8.636, 7.716], [7.759, 6.128, 5.983], [9.798, 1.177, 9.57], [2.041, 5.355, 13.747], [10.484, 8.752, 8.951], [1.044, 8.543, 11.763], [2.529, 9.743, 5.787], [4.199, 5.074, 9.894], [0.84, 8.974, 7.59], [9.6, 7.41, 8.938], [9.82, 1.981, 8.118], [0.315, 0.647, 6.098], [1.045, 8.57, 10.16], [5.934, 2.507, 5.692], [5.158, 8.145, 8.457], [9.372, 10.25, 15.79], [7.797, 3.702, 11.99], [3.165, 1.274, 9.081], [6.583, 1.55, 12.532], [5.305, 6.587, 8.075], [0.914, 1.083, 12.174], [7.894, 6.068, 7.594], [3.248, 3.988, 10.657], [7.062, 10.428, 5.646], [7.652, 6.368, 12.08], [6.581, 5.103, 5.534], [7.075, 1.338, 7.844], [5.059, 8.904, 5.409], [7.426, 7.683, 5.574], [4.927, 8.369, 10.061], [10.342, 7.597, 12.356], [6.289, 2.66, 10.076], [8.472, 5.116, 11.542], [0.003, 4.905, 6.122], [1.467, 10.311, 6.871], [2.9, 5.617, 5.916], [6.392, 8.9, 7.714], [5.436, 4.038, 6.0], [3.968, 3.679, 12.027], [4.518, 9.769, 12.277], [8.544, 1.619, 10.49], [0.161, 3.307, 5.968], [8.515, 2.015, 5.796], [9.856, 4.902, 12.43], [6.043, 0.123, 10.115], [2.366, 7.669, 12.193], [2.908, 2.711, 9.721], [7.92, 5.309, 15.798], [6.066, 1.402, 9.084], [7.073, 1.446, 6.226], [10.377, 5.223, 7.72], [4.625, 1.343, 8.424], [3.629, 8.592, 6.08], [8.824, 5.107, 9.951], [6.535, 8.962, 6.075], [9.963, 1.967, 6.498], [4.356, 5.309, 8.339], [2.3, 1.42, 12.953], [9.2, 5.596, 5.4], [7.304, 2.29, 11.322], [3.343, 0.11, 10.205], [4.714, 9.884, 10.693], [9.605, 10.088, 9.218], [1.372, 5.433, 5.448], [4.016, 4.548, 5.329], [2.956, 5.472, 7.541], [5.168, 4.098, 7.615], [2.117, 0.875, 7.945], [0.642, 1.298, 10.531], [3.246, 7.139, 5.508], [9.157, 5.873, 8.573], [7.716, 3.712, 15.429], [4.296, 7.513, 23.036], [5.81, 3.464, 17.376], [0.799, 10.327, 22.991], [6.075, 10.235, 18.731], [4.254, 9.089, 19.283], [0.798, 3.707, 21.501], [4.299, 8.959, 21.514], [0.202, 10.142, 14.959], [6.05, 5.122, 21.019], [2.539, 5.009, 18.835], [7.779, 9.284, 19.392], [5.704, 8.898, 17.168], [4.297, 3.706, 21.503], [4.294, 4.129, 19.473], [6.262, 0.879, 16.774], [6.05, 10.372, 21.029], [0.797, 5.073, 22.976], [7.796, 10.326, 22.99], [7.8, 5.074, 22.976], [2.548, 5.121, 21.02], [7.792, 3.953, 19.428], [9.8, 6.832, 18.674], [2.524, 10.528, 18.848], [7.795, 2.269, 23.032], [9.724, 9.606, 17.299], [7.795, 7.514, 23.034], [0.777, 9.255, 19.416], [6.047, 6.369, 22.606], [1.18, 5.666, 15.531], [4.296, 2.267, 23.034], [0.798, 8.96, 21.516], [7.704, 2.451, 17.15], [5.957, 9.644, 15.317], [2.549, 2.592, 21.219], [9.548, 7.846, 21.224], [7.798, 8.96, 21.515], [9.547, 10.373, 21.034], [6.05, 4.855, 18.875], [6.047, 7.846, 21.223], [2.547, 10.373, 21.032], [9.547, 6.367, 22.606], [9.546, 1.125, 22.615], [2.547, 6.368, 22.606], [0.792, 1.186, 18.625], [9.571, 4.902, 18.814], [0.798, 2.269, 23.03], [9.478, 10.636, 19.026], [6.047, 1.121, 22.613], [2.975, 3.606, 17.34], [0.597, 7.948, 17.805], [4.473, 0.529, 14.996], [4.128, 8.45, 15.102], [2.362, 1.296, 16.446], [0.844, 5.076, 17.427], [0.899, 3.919, 19.434], [9.547, 2.594, 21.22], [4.302, 10.325, 22.988], [7.872, 5.375, 17.423], [4.299, 5.072, 22.976], [0.668, 7.529, 15.862], [2.37, 6.99, 18.501], [4.259, 1.039, 18.53], [3.897, 7.823, 17.273], [9.548, 5.121, 21.018], [6.046, 2.593, 21.22], [7.796, 3.708, 21.501], [2.548, 7.847, 21.224], [5.055, 6.209, 17.833], [4.326, 1.947, 16.606], [2.548, 1.124, 22.614], [9.539, 3.161, 17.658], [0.798, 7.513, 23.035], [4.872, 5.004, 15.824], [1.142, 5.837, 12.168], [1.822, 4.756, 10.739], [8.104, 9.39, 15.246], [1.032, 2.803, 17.142], [9.407, 3.237, 14.012], [6.686, 6.122, 15.122], [8.921, 1.313, 15.937], [8.371, 7.541, 13.742], [0.61, 3.564, 15.325], [7.807, 1.212, 18.778], [6.397, 8.502, 13.688], [9.286, 5.781, 15.041], [10.134, 1.693, 12.883], [2.293, 10.175, 14.932], [4.54, 7.773, 13.007], [4.468, 1.925, 13.125], [3.106, 6.206, 16.084], [0.984, 9.959, 12.44], [2.413, 9.29, 17.214], [4.516, 3.123, 14.971]]}, "notes_on_the_results": {"known_limit": "Where our DFT code holds a lanthanide's 4f shell in the core, it uses pslibrary's PAW files with an added f projector. That projector was set by agreement with VASP, so a repeat in VASP isn't wholly independent. "}, "run_times": ["melt and quench of 2 cells with the learned potential PET-MAD, 64 runs (165 atoms): 3,005 to 5,240 s each on 4 vCPUs (AMD EPYC).", "r²SCAN relaxation in our DFT code, 128 runs (165 atoms): 149 to 958 s each on 16 vCPUs (AMD EPYC, Intel Xeon).", "HSE06 single point in our DFT code, 4 runs (165 atoms): 611 to 1,019 s each on 16 vCPUs (AMD EPYC, Intel Xeon)."]}